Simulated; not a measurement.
{"material": "amorphous As₄₀Sb₁₅Te₄₅", "family": "chalcogenide glasses", "design": {"Ge": 0, "As": 40, "Sb": 15, "Si": 0, "Ga": 0, "chalcogens": {"Te": 100}}, "nominal_atomic_percent": {"As": 40, "Sb": 15, "Te": 45.0}, "method": "One small cell of this glass, which a learned potential quenched from the melt. r²SCAN-D3 in the DFT code relaxed the atoms without spin, in a cell whose volume the potential had set, and HSE06 was run on the result. A gap lies between a cell's highest filled and lowest empty levels at Γ. The gap without tail states leaves about four orbitals per hundred atoms out of each band. The formation energy is from the elements' crystals, with no correction. The quench is many orders of magnitude faster than any real melt's, and the glass has no hydrogen or pores, so a deposited film may be denser or lighter. This composition may crystallise or unmix when it is really melted. In tests r²SCAN-D3 lowered the potential's resting cells by 20 to 75 meV/atom, so the potential's structures are approximate. No glass with Sb and without Ge was compared with measurements. In such selenides this potential has given Sb four Se at 2.72 Å, where measured Ge–Ga–Sb–Se glasses have three at 2.58 Å, so this network may be its artefact.", "check_against_measurements": "None of these values has been checked against measurements.", "atoms_in_the_cell": {"As": 32, "Sb": 12, "Te": 36}, "shows_crystalline_order": false, "formation_energy_ev_per_atom": 0.076, "r2scan_gap_ev": 0.629, "r2scan_gap_without_tail_states_ev": 1.104, "hse06_gap_ev": 0.914, "hse06_gap_without_tail_states_ev": 1.424, "relaxation": {"converged": true, "steps": 16, "energy_change_ev": -2.976, "largest_force_left_ev_per_angstrom": 0.059}, "structure_from_the_learned_potential": {"cubic_cell_side_angstrom": 13.637, "positions_angstrom": {"As": [[4.748, 0.393, 7.527], [3.153, 0.915, 1.614], [3.921, 3.732, 8.231], [2.208, 3.192, 1.911], [11.39, 1.27, 5.337], [4.028, 12.943, 10.797], [1.619, 6.728, 7.997], [12.338, 12.005, 6.569], [4.891, 11.725, 6.658], [8.661, 9.243, 11.943], [0.795, 7.647, 11.552], [4.057, 6.225, 8.281], [8.969, 0.658, 0.895], [10.818, 10.216, 10.987], [5.678, 3.761, 1.308], [5.291, 1.473, 0.384], [1.005, 9.326, 13.334], [9.099, 2.148, 5.796], [8.058, 13.614, 5.127], [7.568, 8.631, 2.22], [7.616, 4.283, 13.478], [7.123, 2.868, 3.133], [5.673, 3.483, 6.436], [11.458, 6.726, 9.184], [3.528, 9.039, 13.549], [4.174, 4.422, 11.996], [6.804, 0.616, 2.175], [6.808, 6.553, 3.371], [6.177, 11.003, 8.657], [2.664, 0.045, 8.855], [6.115, 13.334, 9.515], [11.934, 8.003, 11.284]], "Sb": [[2.167, 2.743, 4.557], [11.99, 11.945, 13.338], [3.59, 10.558, 3.312], [10.028, 8.95, 8.489], [2.447, 11.264, 7.698], [1.643, 3.967, 11.111], [13.487, 2.268, 0.88], [9.807, 13.344, 9.362], [12.84, 7.938, 5.169], [9.646, 5.245, 10.505], [6.723, 7.682, 5.824], [9.348, 3.546, 1.781]], "Te": [[11.837, 4.937, 6.434], [8.789, 2.196, 8.402], [4.051, 0.63, 4.087], [1.549, 1.439, 12.299], [0.7, 5.598, 13.199], [11.289, 0.862, 12.145], [7.548, 11.672, 11.933], [1.053, 12.588, 5.482], [4.243, 6.785, 10.855], [8.787, 11.868, 7.041], [4.106, 10.332, 10.303], [0.669, 4.288, 7.5], [7.918, 1.902, 12.305], [11.831, 3.394, 10.637], [4.039, 11.507, 0.709], [7.638, 7.946, 9.845], [6.465, 7.895, 13.621], [7.455, 5.257, 7.199], [12.951, 9.745, 7.791], [10.399, 6.599, 12.907], [9.46, 8.353, 5.623], [0.748, 11.428, 11.829], [12.723, 6.459, 2.59], [9.343, 5.935, 3.393], [11.757, 8.882, 1.504], [10.216, 13.248, 3.604], [5.534, 3.05, 10.228], [13.136, 10.296, 3.507], [8.819, 11.598, 0.794], [13.477, 13.278, 1.917], [3.257, 7.938, 2.32], [6.375, 10.44, 3.822], [4.137, 4.784, 4.764], [12.214, 3.34, 3.898], [1.991, 7.584, 5.534], [12.52, 13.629, 8.637]]}}, "structure_relaxed_by_dft": {"cubic_cell_side_angstrom": 13.637, "positions_angstrom": {"As": [[4.704, 0.168, 7.44], [3.28, 0.813, 1.344], [3.748, 3.645, 8.047], [2.305, 3.02, 1.952], [11.359, 1.364, 5.293], [4.023, 13.266, 10.896], [1.405, 6.586, 8.138], [12.273, 12.008, 6.577], [4.612, 11.35, 6.908], [8.922, 9.189, 12.065], [0.782, 7.618, 11.628], [3.892, 6.1, 8.329], [9.156, 0.626, 1.211], [11.047, 10.083, 11.172], [5.646, 3.854, 1.061], [5.481, 1.514, 0.285], [0.942, 9.084, 13.613], [9.062, 2.242, 5.649], [7.94, 0.111, 5.09], [7.646, 8.627, 2.262], [7.645, 4.419, 13.232], [7.013, 3.121, 3.053], [5.637, 3.439, 6.436], [11.268, 6.922, 9.005], [3.956, 8.432, 0.505], [3.865, 3.989, 11.955], [6.868, 0.767, 2.237], [6.838, 6.661, 3.441], [5.92, 10.792, 8.98], [2.627, 0.14, 8.872], [6.084, 13.251, 9.466], [11.965, 7.813, 11.225]], "Sb": [[2.259, 2.358, 4.554], [11.943, 11.926, 13.408], [3.794, 10.602, 3.602], [10.001, 9.264, 8.493], [2.232, 11.214, 8.127], [1.327, 3.685, 10.874], [13.458, 2.478, 1.096], [9.664, 13.563, 9.184], [13.074, 7.862, 4.763], [9.295, 5.561, 10.263], [6.763, 7.95, 5.817], [9.25, 3.75, 1.693]], "Te": [[11.676, 4.979, 6.236], [8.666, 2.381, 8.199], [4.163, 0.342, 3.841], [1.037, 1.333, 12.382], [0.824, 5.418, 13.023], [11.01, 1.92, 11.964], [8.063, 11.739, 11.848], [1.103, 12.372, 5.71], [4.298, 6.347, 10.909], [8.572, 12.065, 7.034], [4.025, 10.559, 10.832], [0.528, 4.242, 7.325], [8.208, 2.11, 12.014], [11.95, 3.533, 9.92], [4.154, 11.034, 0.79], [7.625, 7.955, 10.074], [6.48, 7.864, 0.019], [7.257, 5.358, 7.187], [12.747, 9.687, 7.668], [10.419, 6.345, 12.781], [9.524, 8.335, 5.817], [0.828, 11.276, 12.181], [13.341, 6.385, 2.408], [9.497, 6.21, 3.045], [12.139, 9.339, 1.117], [10.179, 13.3, 3.592], [5.218, 2.791, 10.08], [13.553, 10.402, 3.415], [8.837, 11.631, 0.861], [13.205, 13.44, 2.082], [3.618, 7.719, 3.047], [6.611, 10.506, 3.938], [4.104, 4.481, 4.548], [12.161, 3.507, 3.889], [2.062, 7.858, 5.924], [12.456, 0.08, 8.566]]}}, "run_times": ["a learned potential's quench at 0.5 K/ps in LAMMPS, 4 melts to a run, 4 runs (400 atoms): 4,221 to 4,522 s each on 4 vCPUs (Intel Xeon).", "a learned potential's quench of 6 small cells in LAMMPS (80 atoms): 293 s on 4 vCPUs (AMD EPYC).", "r²SCAN-D3 relaxation, 6 runs (80 atoms): 220 to 438 s each on 16 vCPUs (AMD EPYC, Intel Xeon).", "r²SCAN-D3 single point, 6 runs (80 atoms): 10 to 31 s each on 16 vCPUs (AMD EPYC, Intel Xeon).", "HSE06 single point, 6 runs (80 atoms): 31 to 46 s each on 16 vCPUs (AMD EPYC, Intel Xeon)."]}